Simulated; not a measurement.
{"formula": "Y2CoRhO6", "space_group": "P2_1/c", "property": "relaxed structure and formation energy", "method": {"name": "r²SCAN+U (U = 2.3 eV on Co)", "program": "dft", "known_error": "On oxides and halides with a U in our tests, it missed measured formation enthalpies by 0.03 eV per atom and volumes by 1% on average. Its competing phases and elements may have used one too. Put on one zero, their energies agreed within 0.13 meV per atom in nine of ten, but about one magnetic run in fifty ended in another state."}, "notes": ["A learned potential took the relaxation's first steps, and DFT finished it. No distortion of lower symmetry was looked for, except any that an order of spins or orbitals brings, so the crystal may be unstable against one.", "The hull is built from a list of measured and predicted phases of these elements, in the same method. Most of those were relaxed by a learned potential and then loosely by DFT, which in a few left the potential's cell as it was.", "The energies of the metals with a U, and of O₂, F₂ and Cl₂, each have a shift that is fitted to measured formation enthalpies.", "A label such as O1 counts that element's sites, in the structure's order.", "The formation energy is relative to hcp Y (ferromagnetic in r²SCAN, unlike the real metal; the moments lower that metal by about 40 meV per Y atom), Co's fitted energy, fcc Rh and O₂'s fitted energy.", "Our list of phases has no other structure of this formula, so none was compared.", "In a compound of low-spin Fe, Co or Ni without moments, the gap in r²SCAN+U can be too wide as well as too narrow."], "values": {"formation_energy_eV_per_atom": -2.558, "energy_above_hull_meV_per_atom": 24, "band_gap_eV": 1.25, "gap_is_direct": true, "least_direct_gap_eV": 1.25, "density_g_per_cm3": 6.67, "volume_Å3_per_atom": 10.84, "magnetic_order": "none", "list_of_orders": [{"order": "parallel spins (2.6 μB on Co and 0.5 μB on Rh)", "energy_meV_per_magnetic_atom": 0}, {"order": "spins opposed in half of the Co–Rh pairs at 3.79 Å and none at 3.88 Å (2.6 μB on Co and 0.5 μB on Rh)", "energy_meV_per_magnetic_atom": 6.2}, {"order": "spins opposed in none of the Co–Rh pairs at 3.79 Å and half at 3.88 Å (2.6 μB on Co and 0.5 μB on Rh)", "energy_meV_per_magnetic_atom": 10.5}, {"order": "spins opposed in half of the Co–Rh pairs at 3.79 Å and half at 3.88 Å (2.6 μB on Co and 0.5 μB on Rh)", "energy_meV_per_magnetic_atom": 10.6}, {"order": "Co opposed to Rh (spins opposed in all of the Co–Rh pairs at 3.79 Å and all at 3.88 Å) (2.5 μB on Co and 0.4 μB on Rh)", "energy_meV_per_magnetic_atom": 22}], "dimensions_of_bonding": 3, "is_polar": false, "nearest_neighbours_Å": {"Co–O": 1.92, "Rh–O": 2.04, "Y–O": 2.22}, "neighbours": {"Y": "8 O at 2.22 to 2.63 Å [1 more O at 3.14 Å]", "Co": "6 O (2 at 1.92 and 4 at 1.95 Å) [CoO₆ octahedron]", "Rh": "6 O (2 at 2.04 and 4 at 2.06 Å) [RhO₆ octahedron, angles 87 to 93°]", "O1": "1 Co at 1.95 Å, 1 Rh at 2.06 Å and 3 Y (1 at 2.27, 1 at 2.45 and 1 at 2.63 Å)", "O2": "1 Co at 1.95 Å, 1 Rh at 2.06 Å and 3 Y (1 at 2.26, 1 at 2.45 and 1 at 2.60 Å)", "O3": "1 Co at 1.92 Å, 1 Rh at 2.04 Å and 2 Y at 2.22 and 2.26 Å"}, "shortest_distances_of_other_pairs_Å": {"Y–Co": 3.01, "Y–Rh": 3.02, "Y–Y": 3.65, "Co–Rh": 3.74}, "lowest_mixture_of_other_formulas": [{"formula": "YRhO3", "space_group": "Pnma", "share_of_atoms": 0.333, "formation_energy_eV_per_atom": -2.532, "structure_is_from": "the Materials Project"}, {"formula": "Y2O3", "space_group": "Ia-3", "share_of_atoms": 0.25, "formation_energy_eV_per_atom": -3.96, "structure_is_from": "the Materials Project"}, {"formula": "Co3O4", "space_group": "Fd-3m", "share_of_atoms": 0.233, "formation_energy_eV_per_atom": -1.309, "structure_is_from": "the Materials Project"}, {"formula": "Y2Rh2O7", "space_group": "Fd-3m", "share_of_atoms": 0.183, "formation_energy_eV_per_atom": -2.414, "structure_is_by_analogy": true}], "energy_above_that_mixture_meV_per_atom": 24}, "structure": {"cell": {"a": 5.185, "b": 5.59, "c": 9.139, "beta": 125.08}, "sites": [["Y", "4e", 0.2259, 0.0775, 0.7497], ["Co", "2a", 0, 0, 0], ["Rh", "2d", 0.5, 0, 0.5], ["O", "4e", 0.12, 0.2036, 0.4421], ["O", "4e", 0.2524, 0.6863, 0.4459], ["O", "4e", 0.3574, 0.0393, 0.2422]], "relaxed_in": "r²SCAN+U (U = 2.3 eV on Co)", "before_relaxation": {"source": "a calculated one from the Alexandria database", "space_group": "P2_1/c", "cell": {"a": 5.311, "b": 5.757, "c": 9.297, "beta": 124.73}, "sites": [["Y", "4e", 0.2246, 0.0775, 0.7496], ["Co", "2a", 0, 0, 0], ["Rh", "2d", 0.5, 0, 0.5], ["O", "4e", 0.1257, 0.1893, 0.4412], ["O", "4e", 0.2566, 0.6975, 0.4376], ["O", "4e", 0.3728, 0.0458, 0.2504]]}}, "notes_on_the_results": {"notes": ["Through its 8 O, Y shares faces with 1 Co and 1 Rh, edges with 4 Y, 2 Co and 2 Rh, and corners with 6 Y, 1 Co and 1 Rh. Through its 6 O, Co shares faces with 2 Y, edges with 4 Y, and corners with 2 Y and 6 Rh. Through its 6 O, Rh shares faces with 2 Y, edges with 4 Y, and corners with 2 Y and 6 Co.", "This is the lowest state found from 21 collinear starts. The list's distances and energies, per Co or Rh atom, are from rougher runs with fewer k-points, on the structure relaxed from parallel spins. With the two compared states relaxed and with the full k-points, this state lies 28 meV per Co or Rh atom below parallel spins. The list leaves out further states, from +10.7 up. In the list, the states at 0, +6.2, +10.6 and +22 are metals.", "Occupations of the d shells' natural orbitals, out of 1 for each spin, with U = 2.3 eV on Co: Co, 0.99 × 3, 0.34, 0.33 in both spins.", "The band gap is direct, at Γ."]}, "run_times": {"relaxation_and_ground_state": ["The learned potential PET-OMat, first guess at the structure, which DFT may not use (20 atoms): 10 s on 4 vCPUs (AMD EPYC).", "r²SCAN+U single point, 3 runs (20 atoms): from 24 s (120 k-points, light settings) to 44 s (48 k-points, spin-polarised) on 4 vCPUs (AMD EPYC), summing to 1.7 min.", "r²SCAN+U single point, 44 runs: from 14 s (20 atoms, 200 k-points) to 3.2 min (80 atoms, 30 k-points, spin-polarised, light settings) on 16 vCPUs (AMD EPYC), summing to 43 min.", "r²SCAN+U search for the lowest filling of the orbitals (20 atoms, 12 k-points, spin-polarised, light settings): 3.3 min on 4 vCPUs (AMD EPYC).", "r²SCAN+U single point (20 atoms, 48 k-points, spin-polarised): 78 s on 4 vCPUs (AMD EPYC).", "r²SCAN+U relaxation, 2 runs (20 atoms, 180 k-points): 31 s (6 steps) and 69 s (spin-polarised, 9 steps) on 16 vCPUs (AMD EPYC).", "r²SCAN+U single point with band energies, 2 runs (20 atoms, 200 k-points): 14 s (bands at 42 k-points) and 22 s (bands at 113 k-points) on 16 vCPUs (AMD EPYC).", "Together these used 13 vCPU-hours."]}}